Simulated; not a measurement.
{"formula": "In7AlAs8", "space_group": "F-43m", "property": "surface energy and band edges", "of": {"face": "(1 1 1)", "terminations": ["half a plane of As, with In3Al at 2.50 Å beneath it as cut", "half a plane of As, with 3 As at 0.11 Å beneath it as cut"]}, "method": {"name": "r²SCAN+rVV10 on a slab", "program": "dft"}, "notes": ["The cut leaves half of one plane on each side, and a face that ends in a whole plane can have very different values.", "The cut breaks 7.2 In–As (2.61 to 2.64 Å) and 0.8 Al–As (2.50 Å) bonds per nm², for the two new faces together.", "The slab's two sides differ, so its energy and stress are their means, and any pair of numbers is in the order of the terminations.", "The slab is bare and stoichiometric. A learned potential (PET-OMat) chose its cut."], "caution": "Some of these results are doubtful; see the notes after them.", "values": {"mean_surface_energy_J_per_m2": null, "ionisation_energy_eV": null, "electron_affinity_eV": null}, "structure": {"cell": {"a": 12.055}, "sites": [["In", "4a", 0, 0, 0], ["In", "24g", 0.0007, 0.25, 0.25], ["Al", "4b", 0.5, 0.5, 0.5], ["As", "16e", 0.3804, 0.3804, 0.3804], ["As", "16e", 0.875, 0.875, 0.875]], "relaxed_in": "r²SCAN+rVV10", "starting_structure": "an ordered model of a disordered alloy, made by putting other elements into a structure from the Materials Project or the Crystallography Open Database and relaxing it with the learned potential PET-OMat", "slab": {"atoms": 96, "thickness_A": 20.9, "surface_cell": {"a": 8.52, "b": 14.76, "gamma": 90.0}}}, "ground_state": {"method": "r²SCAN+rVV10", "program": "dft", "energy_above_hull_meV_per_atom": 8, "magnetic_order": "none"}, "notes_on_the_results": {"notes": ["As cut, the slab seems to have an electric field inside, from a polar cut or from charge that passes between its sides, and it wasn't relaxed. Another termination of this face needn't have one. Such a field tilts a slab's levels, and makes its energy depend on its thickness. So its figures are unreliable, and none is given as a value.", "The remaining notes are on the crystal's structure and ground state.", "In r²SCAN+rVV10, a gap as narrow as this crystal's is often half the real one, or less."], "on_the_method": {"known_error": "None applies, since it gives no value."}}, "run_times": {"this_property": ["The learned potential PET-OMat, first guess at the structure, which DFT may not use (16 atoms): 7 s on 4 vCPUs (AMD EPYC).", "The learned potential PET-OMat, screening and relaxations of candidate slabs, 4 runs (at most 128 atoms): from 92 s (1 face) to 3.8 min (7 faces) on 16 vCPUs (AMD EPYC), summing to 9.3 min.", "r²SCAN+rVV10 single point, 19 runs: from 21 s (32 atoms, 16 k-points, cell with vacuum) to 6.5 min (96 atoms, 28 k-points, cell with vacuum) on 16 vCPUs (AMD EPYC), summing to 40 min.", "r²SCAN+rVV10 single point, 5 runs: from 31 s (32 atoms, 4 k-points, cell with vacuum) to 52 s (16 atoms, 80 k-points) on 4 vCPUs (AMD EPYC), summing to 3.7 min.", "r²SCAN+rVV10 single point (160 atoms, 16 k-points, cell with vacuum): 11 min on 32 vCPUs (AMD EPYC).", "r²SCAN+rVV10 relaxation in a fixed cell, 4 runs (cell with vacuum): from 20 s (32 atoms, 9 k-points, 4 steps) to 1.7 min (80 atoms, 6 k-points, 5 steps) on 16 vCPUs (AMD EPYC), summing to 3.6 min.", "r²SCAN+rVV10 single point with band energies, 2 runs (cell with vacuum): 39 s (48 atoms, 16 k-points, bands at 11 k-points) and 3.3 min (80 atoms, 12 k-points, bands at 14 k-points) on 16 vCPUs (AMD EPYC).", "r²SCAN+rVV10 single point with band energies (16 atoms, 4×4×4 k-mesh, bands at 1 k-point): 15 s on 4 vCPUs (AMD EPYC).", "HSE06 single point (16 atoms, 4×4×4 k-mesh): 49 s on 16 vCPUs (AMD EPYC).", "HSE06 single point, 2 runs (4 k-points, cell with vacuum): 9.9 min (32 atoms) and 65 min (48 atoms) on 16 vCPUs (AMD EPYC).", "Together these used 41 vCPU-hours.", "These runs were for 6 cuts of its faces together."]}}